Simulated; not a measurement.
{"formula": "Sr2Cu3AuAs4", "space_group": "P-4m2", "property": "Mössbauer parameters", "of": {"nucleus": "197Au"}, "method": {"name": "r²SCAN", "program": "dft", "known_error": "Those of linear gold(I) were 11 to 38% too small, and those of square-planar gold(III) up to 1.9 mm/s off, most of all where the measured one is near zero."}, "notes": ["Spin–orbit coupling is left out, which can move the gradients at and beside Au. In our tests it moved some heavy elements' by next to nothing, and Bi's in Bi₂Se₃ by over half."], "values": {"sites": {"Au": {"isomer_shift_mm_per_s": null, "quadrupole_splitting_mm_per_s": -0.07, "Vzz_1e21_V_per_m2": -0.67, "asymmetry": 0, "Vzz_axis": "along c"}}}, "structure": {"cell": {"a": 4.377, "c": 10.149}, "sites": [["Sr", "2g", 0, 0.5, 0.2514], ["Cu", "1a", 0, 0, 0], ["Cu", "2g", 0, 0.5, 0.6184], ["Au", "1b", 0.5, 0.5, 0], ["As", "1c", 0.5, 0.5, 0.5], ["As", "1d", 0, 0, 0.5], ["As", "2g", 0, 0.5, 0.858]], "relaxed_in": "r²SCAN", "starting_structure": "a calculated one from the Alexandria database"}, "ground_state": {"method": "r²SCAN", "program": "dft", "energy_above_hull_meV_per_atom": 36, "magnetic_order": "none"}, "notes_on_the_results": {"notes": ["The parameters are for atoms at rest. Velocities are for the γ ray of 77.3 keV. The splitting has the sign of eQVzz, for the ground level's tabulated quadrupole moment Q of +547 mb (Stone, IAEA, INDC(NDS)-0833, 2021).", "At Au the isomer shift comes out as +0.82 mm/s.", "By Löwdin's projections in the DFT code, Au's d orbitals hold 9.65 electrons, and dxy + dx²−y² − (dxz + dyz)/2 − dz² is +0.03, with z along the axis of Vzz. These counts move charge from anions to cations, so they compare only between sites with like neighbours, and to about 0.03 electron. A positive imbalance makes Vzz more positive, but uneven p orbitals, which aren't counted, often outweigh it.", "The isomer shift is against a source in Pt, from the density at the nucleus by a straight line that is fitted to the measured shifts of 12 sites. It misses those by nearly a fifth of their range, so the shift isn't given as a value."]}, "run_times": {"this_property": ["r²SCAN single point with electric field gradients (10 atoms, 2,028 k-points): 4.8 min on 4 vCPUs (Intel Xeon).", "r²SCAN single point with electric field gradients on a coarser k-mesh as a check (10 atoms, 968 k-points): 84 s on 4 vCPUs (Intel Xeon).", "r²SCAN single point (10 atoms, 432 k-points): 45 s on 4 vCPUs (AMD EPYC).", "Together these used 28 vCPU-minutes."]}}